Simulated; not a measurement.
{"material": "A free film of polar orthorhombic (Pca2₁) HfO2 with (011) faces, 8 layers of cations thick, at its crystal's own lattice, with 2 × (H2O taken up) on each face of the cell", "series": ["A free film of polar orthorhombic (Pca2₁) HfO2 with (011) faces, 8 layers of cations thick, at its crystal's own lattice, with both faces ended alike. What changes is the ending.", "A free film of HfO2 with faces that come from the fluorite cube's {110}, 8 layers of cations thick, at its crystal's own lattice, with 2 × (H2O taken up) on each face of the cell. What changes is the phase and its face.", "A free film of polar orthorhombic (Pca2₁) HfO2 with (011) faces, 8 layers of cations thick, at its crystal's own lattice, with n × (H2O taken up) on each face of the cell. What changes is the number n.", "A free film of a compound in the phase polar orthorhombic (Pca2₁) with (011) faces, 8 layers of cations thick, at its crystal's own lattice, with 2 × (H2O taken up) on each face of the cell. What changes is the compound.", "A free film of polar orthorhombic (Pca2₁) HfO2 with (011) faces, 8 layers of cations thick, at its crystal's own lattice, with 2 × (H2O taken up) on each face of the cell. What changes is what cancels the polarisation's bound charge."], "method": "Plane-wave PAW DFT in VASP 6.6.1, with static nuclei and a 600 eV cutoff, on a neutral periodic film of Hf16O36H8 with 14 Å of vacuum and a dipole correction. It was cut from the crystal's r²SCAN+rVV10 structure (indexed on a cell of 5.225, 5.015 and 5.038 Å at 90.0°, 90.0° and 90.0°), with a face of 5.225 × 7.108 Å at 90.0°. Energies are on a 2×1 k-mesh that is shifted off Γ. Levels are on a 2×2 one with Γ, which can miss a band's edge, and so are HSE06's energies, as differences from r²SCAN+rVV10's. One-shot HSE06 is HSE06's energy and levels on r²SCAN+rVV10's orbitals, without self-consistency. There is no vibrational energy, substrate or electrode. The learned potential PET-MAD, with an electrostatic term of ours, relaxed 1086 arrangements of a face on 1 cut of the crystal, with the inside held, and then 48 whole films. It also relaxed 2 starts made from the forms that like films take at another thickness or strain, in a smaller cell or in a like compound. With steps from PET-MAD, r²SCAN+rVV10 relaxed 5 structures, and this is the lowest that keeps the phase. The others ended +0.07, +0.09, +0.16 and +0.19 eV from it. No larger cell was searched, and no other phase unless this film or a like one fell into it. Every atom was free, with no symmetry. The other functionals' values are single points on that structure and on its crystal's. By our own marks, a film keeps its phase if at most a twentieth of its middle layers' bonds break, as few are new, and as vectors they lie within 0.35 Å of the crystal's on average. A bond that moves by over 1.2 Å counts as broken.", "known_errors": ["r²SCAN+rVV10's adsorption energies of water, with no vibrations, against 10 heats measured on oxides' powders: 39% off on average (our mark is 25%), and 10 are too large in size; the changes between them are 59% off (mark 50%), and 26 of 33 go the right way. This missed our marks.", "r²SCAN+rVV10's adsorption energies of water and ammonia, with no vibrations, against 6 from thermal desorption off single faces of TiO2 and MgO: 24% off on average (our mark is 25%), and 5 are too large in size; the changes between them are 40% off (mark 50%), and 6 of 6 go the right way. This met our marks.", "r²SCAN+rVV10's surface energies with water, against 7 measured on powders: 62% off on average (our mark is 25%), and 0 are too large in size; the changes between them are 92% off (mark 50%), and 13 of 17 go the right way. This missed our marks.", "The crystals' ionisation energies in HSE06, one-shot or self-consistent, against 9 from photoemission on oxides and GaN: 7% off on average (our mark is 10%), and 3 are too large in size; the changes between them are 71% off (mark 50%), and 24 of 27 go the right way. This missed our marks.", "A search with twice the effort, from another seed, found a lower form, by over 0.02 J/m², in 3 of 34 films with an ending or moved ions that keep their phase. The largest gain was 0.09 J/m², or 8% of their mean surface energy.", "The records give the forms so found, but a film with no such start may have missed as much.", "With hydrogen on the faces, the levels depend on which of several nearly tied arrangements is lowest. In 33 of our first 94 watered films with several forms, those within 0.1 eV of each other differed by over 0.5 eV in the vacuum's step, and by up to 1.9 eV, or 30% of an ionisation energy.", "In PBEsol, Quantum ESPRESSO's energies for each area differ from VASP's by 1.1% on average, in 82 of our bare films.", "On average over the 348 of our bare HfO2 films that had both, one-shot HSE06 differs from self-consistent HSE06 by 0.3% in the energy for each area, +0.05 eV (+0.6%) in the ionisation energy and +0.13 eV (+2.5%) in the gap.", "Another code, our DFT code, with its own PAW files, puts the polar, antipolar and tetragonal crystals' r²SCAN+rVV10 energies over the monoclinic's within 2.1 meV per cation of VASP's, and within 3.5%."], "doubts": ["Some of these results are doubtful; see the notes after them."], "thickness_at_the_crystal's_density_nm": 1.42, "r²SCAN+rVV10_phase": "Of the 81 bonds that its middle has as cut, it has broken 0, and it has made 1 new. As vectors they lie 0.17 Å from the crystal's. The coordination there is 6.5. So it keeps its phase.", "energies": {"about": "The film's energy over that of its crystal and the gases, for the area of its two faces, so it's their mean. The cell takes up 4 H2O, as free molecules at 0 K.", "excess_energy_J_per_m2": {"r²SCAN+rVV10": 0.559, "r²SCAN": 0.406, "PBEsol": 0.329, "LDA": 0.258, "one-shot HSE06": 0.382, "spread_as_percent_of_the_main_value": 54}, "the_compound's_usual_phase": "monoclinic (P2₁/c)", "the_film's_energy_over_that_phase's_crystal_and_the_gases_meV_per_cation": {"r²SCAN+rVV10": 206.8, "r²SCAN": 179.3, "PBEsol": 155.2, "LDA": 123.2, "one-shot HSE06": 182.5}, "its_own_crystal's_part_of_that_meV_per_cation": {"r²SCAN+rVV10": 44.8, "r²SCAN": 61.7, "PBEsol": 60.0, "LDA": 48.6, "one-shot HSE06": 71.9}, "coverage": "5.39 × (H2O taken up) per nm²", "energy_of_the_change_from_the_bare_film_eV": {"for": "each (H2O taken up)", "r²SCAN+rVV10": -1.851, "r²SCAN": -1.718, "PBEsol": -1.651, "LDA": -1.996, "one-shot HSE06": -1.563, "methods_agree_on_the_sign": "yes"}}, "r²SCAN+rVV10_stress": {"about": "The film's stress beyond its crystal's, as the mean of its two faces. It's positive where a face would shrink, and x is along the cell's first axis.", "excess_stress_N_per_m": {"xx": -1.41, "yy": 0.64, "xy": 0.03}}, "r²SCAN+rVV10_polarisation": {"the_crystal's_bound_charge_by_formal_charges": "0.91 e on each face of the cell (39 μC/cm²), positive on the bottom", "cations'_mean_shift_against_the_anions_along_x_y_and_the_normal_A": {"in_the_crystal": [0.0, 0.204, -0.203], "in_the_film's_middle": [-0.002, 0.198, -0.065]}, "about_that_shift": "The film's is the crystal's, plus the mean change in each middle cation's offset from the centre of the 8 anions that are its nearest in the unstrained crystal.", "that_shift_in_the_middle_along_the_crystal's_as_percent_of_it": 65}, "levels_eV": {"the_top's_vacuum_over_the_bottom's": {"r²SCAN+rVV10": 2.43, "r²SCAN": 2.44, "PBEsol": 2.23, "LDA": 2.22}, "about_the_edges": "Against the vacuum beside each face. The film's own edges are its last filled and first empty levels, wherever in the film they lie. The crystal's edges are those of the bulk, placed by the mean potential at the middle layers' cations, so they leave out surface states and confinement.", "the_film's_own_edges": {"r²SCAN+rVV10": {"top": {"ionisation_energy": 6.32, "electron_affinity": 3.31}, "bottom": {"ionisation_energy": 3.88, "electron_affinity": 0.87}, "gap": 3.01}, "one-shot HSE06": {"top": {"ionisation_energy": 7.08, "electron_affinity": 3.22}, "bottom": {"ionisation_energy": 4.64, "electron_affinity": 0.78}, "gap": 3.87}}, "the_crystal's_edges": {"r²SCAN+rVV10": {"top": {"ionisation_energy": 7.13, "electron_affinity": 2.12}, "bottom": {"ionisation_energy": 4.69, "electron_affinity": -0.32}, "gap": 5.01}, "one-shot HSE06": {"top": {"ionisation_energy": 7.88, "electron_affinity": 1.61}, "bottom": {"ionisation_energy": 5.45, "electron_affinity": -0.83}, "gap": 6.27}}, "change_in_the_crystal's_ionisation_energy_from_the_bare_film_as_the_faces'_mean": {"r²SCAN+rVV10": -0.44, "one-shot HSE06": -0.45, "methods_agree_on_the_sign": "yes"}}, "r²SCAN+rVV10_structure": {"about": "Coordinations are Hoppe's effective ones, with their weighted bond lengths. An anion's charge is Bader's, with its hydrogens'. A face's anions are those down to 1.2 Å under its outer layer of cations.", "space_group_within_0.05_A": "P1", "its_cut_leaves_two_like_faces": false, "the_crystal": {"coordination": 6.8, "bond_A": 2.131, "bader_charge_e": 2.66, "anions": ["4 O on 3 cations at 2.10 Å, -1.32 e", "4 O on 4 cations at 2.17 Å, -1.34 e"]}, "layers_of_cations_from_the_top": {"coordination": [6.4, 6.5, 6.7, 6.4, 6.5, 6.4, 6.9, 6.3], "bond_A": [2.117, 2.12, 2.122, 2.115, 2.117, 2.112, 2.135, 2.106], "bader_charge_e": [2.66, 2.65, 2.66, 2.66, 2.66, 2.65, 2.66, 2.63]}, "spacings_between_them_A": [1.631, 1.868, 1.726, 1.839, 1.742, 1.939, 1.498], "their_changes_from_the_crystal's_percent": [-8.2, 5.1, -2.9, 3.5, -2.0, 9.1, -15.7], "each_face's_anions_and_any_foreign_ones_inside": {"top": ["1 O on 2 cations at 2.03 Å, -1.29 e", "3 O on 3 cations at 2.08 Å, -1.29 e", "1 OH on 1 cation at 2.04 Å, -0.68 e", "1 OH on 2 cations at 2.17 Å, -0.71 e", "1 OH2 on 1 cation at 2.23 Å, +0.03 e"], "bottom": ["3 O on 3 cations at 2.11 Å, -1.31 e", "1 OH on 1 cation at 2.07 Å, -0.70 e", "1 OH on 2 cations at 2.19 Å, -0.71 e", "1 OH2 on 1 cation at 2.27 Å, +0.01 e"]}, "cell_A": [[5.225, 0.0, 0.0], [0.0, 7.108, 0.0], [0.0, 0.0, 31.6]], "fractional_positions": {"H": "0.5081 0.1971 0.7787; 0.7788 0.6792 0.7657; 0.5949 0.5008 0.7618; 0.1632 0.9435 0.7150; 0.6061 0.6570 0.2788; 0.9980 0.6815 0.2364; 0.8931 0.4754 0.2239; 0.8684 0.9741 0.2213", "O": "0.6076 0.6432 0.7577; 0.5625 0.2814 0.7568; 0.3504 0.9633 0.7131; 0.2735 0.4981 0.6965; 0.8507 0.8948 0.6960; 0.7458 0.4530 0.6855; 0.1417 0.2130 0.6546; 0.2410 0.7552 0.6408; 0.6300 0.1422 0.6398; 0.7371 0.7092 0.6303; 0.3535 0.4681 0.5960; 0.8647 0.3939 0.5852; 0.2674 0.0032 0.5823; 0.7691 0.9628 0.5754; 0.1452 0.7191 0.5394; 0.6413 0.6518 0.5278; 0.2319 0.2530 0.5252; 0.7285 0.2141 0.5196; 0.3617 0.9676 0.4836; 0.8679 0.9047 0.4701; 0.2858 0.5035 0.4685; 0.7804 0.4658 0.4646; 0.1408 0.2204 0.4284; 0.6334 0.1515 0.4121; 0.2282 0.7534 0.4112; 0.7250 0.7158 0.4065; 0.8519 0.4045 0.3630; 0.3264 0.4703 0.3613; 0.2665 0.0143 0.3571; 0.7674 0.9642 0.3469; 0.1945 0.7368 0.3075; 0.6848 0.6284 0.3055; 0.2773 0.2404 0.2957; 0.7898 0.2356 0.2936; 0.9669 0.9019 0.2411; 0.0257 0.5399 0.2393", "Hf": "0.4662 0.2480 0.6946; 0.5436 0.7161 0.6898; 0.0326 0.4914 0.6437; 0.9590 0.9740 0.6375; 0.4662 0.7455 0.5832; 0.5301 0.2272 0.5798; 0.0307 0.9966 0.5271; 0.9712 0.4753 0.5266; 0.4758 0.2414 0.4693; 0.5378 0.7292 0.4680; 0.0307 0.4976 0.4169; 0.9646 0.9847 0.4102; 0.4673 0.7547 0.3573; 0.5479 0.2308 0.3471; 0.0418 0.4665 0.3090; 0.0382 0.0117 0.3005"}}, "notes_on_the_results": {"doubts": ["By formal charges, the crystal's polarisation and any moved ions leave over 11 μC/cm² on each face. So its energy and stress include those of the field and the changed polarisation throughout it, and aren't its faces' own.", "The bare film that its change counts from is only metastable, 0.36 J/m² over one that has left the phase, in r²SCAN+rVV10."]}, "run_times": ["a crystal's r²SCAN+rVV10 relaxation in VASP, with steps from PET-MAD, 6 runs (12 atoms): 264 to 519 s each on 8 vCPUs (AMD EPYC).", "a search of the faces with the learned potential PET-MAD, 5 runs (48 to 60 atoms): 299 to 1,053 s each on 16 vCPUs (AMD EPYC, Intel Xeon).", "a film's r²SCAN+rVV10 relaxation in VASP, with steps from PET-MAD, 12 runs (48 to 60 atoms): 520 to 2,194 s each on 16 vCPUs (AMD EPYC, Intel Xeon).", "relaxations with the learned potential PET-MAD, 3 runs (48 to 60 atoms): 58 to 75 s each on 8 vCPUs (AMD EPYC).", "a film's single points in VASP, in r²SCAN+rVV10, r²SCAN, PBEsol and the LDA, with Bader's charges by critic2, 2 runs (48 to 60 atoms): 600 to 855 s each on 16 vCPUs (AMD EPYC, Intel Xeon).", "a film's one-shot HSE06 single point in VASP, after one in r²SCAN+rVV10, 2 runs (48 to 60 atoms): 608 to 837 s each on 16 vCPUs (AMD EPYC, Intel Xeon).", "a crystal's single points in VASP, in r²SCAN+rVV10, r²SCAN, PBEsol and the LDA, with Bader's charges by critic2, 2 runs (12 atoms): 138 to 257 s each on 8 vCPUs (AMD EPYC, Intel Xeon).", "a crystal's one-shot HSE06 single point in VASP, after one in r²SCAN+rVV10, 3 runs (12 atoms): 124 to 135 s each on 8 vCPUs (AMD EPYC, Intel Xeon).", "a crystal's r²SCAN+rVV10 relaxation in VASP, with steps from PET-MAD, 3 runs (12 to 24 atoms): 415 to 482 s each on 16 vCPUs (AMD EPYC).", "a crystal's single points in VASP, in r²SCAN+rVV10, r²SCAN, PBEsol and the LDA, with Bader's charges by critic2 (12 atoms): 176 s on 16 vCPUs (AMD EPYC).", "a film's HSE06 single point in VASP, after one in r²SCAN+rVV10 (48 atoms): 4,595 s on 32 vCPUs (AMD EPYC).", "a crystal's HSE06 single point in VASP, after one in r²SCAN+rVV10 (12 atoms): 711 s on 32 vCPUs (AMD EPYC).", "a molecule's r²SCAN+rVV10 relaxation in VASP, and its single points in the other functionals (3 atoms): 457 s on 16 vCPUs (AMD EPYC)."]}